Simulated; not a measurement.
{"formula": "Sr2CaNbO6", "space_group": "C2/m", "property": "relaxed structure and formation energy", "method": {"name": "r²SCAN", "program": "dft", "known_error": "On oxides and halides in our tests, it missed measured formation enthalpies by 0.07 eV per atom and volumes by 1% on average. Its competing phases and elements may have used any of our builds. Put on one zero, their energies agreed within 0.13 meV per atom in nine of ten, but about one magnetic run in fifty ended in another state."}, "notes": ["A learned potential took the relaxation's first steps, and DFT finished it. No distortion of lower symmetry was looked for, except any that an order of spins or orbitals brings, so the crystal may be unstable against one.", "The hull is built from a list of measured and predicted phases of these elements, in the same method. Most of those were relaxed by a learned potential and then loosely by DFT, which in a few left the potential's cell as it was.", "In our tests the cohesive energies of 22 transition metals missed by 0.4 eV per atom on average, and a compound carries its elements' errors in proportion.", "The states at the Fermi level are averaged over about 0.1 eV.", "A label such as O1 counts that element's sites, in the structure's order.", "Through its 9 O, Sr shares faces with 1 Sr, 1 Ca and 2 Nb, edges with 4 Sr, 3 Ca and 1 Nb, and corners with 6 Sr and 1 Nb. Through its 6 O, Ca shares faces with 2 Sr, edges with 6 Sr, and corners with 6 Nb. Through its 6 O, Nb shares faces with 4 Sr, edges with 2 Sr, and corners with 2 Sr and 6 Ca.", "The formation energy is relative to fcc Sr (ferromagnetic in r²SCAN, unlike the real metal; the moments lower that metal by about 8 meV per Sr atom), fcc Ca, bcc Nb and O₂ molecules.", "r²SCAN can give a metal moments that are too large, or that the real one lacks, and can choose the wrong order."], "caution": "Some of these results are doubtful; see the notes after them.", "values": {"formation_energy_eV_per_atom": -2.957, "energy_above_hull_meV_per_atom": 109, "cohesive_energy_eV_per_atom": 5.87, "band_gap_eV": 0.0, "states_at_fermi_level_per_eV_per_atom": 0.6, "unenhanced_sommerfeld_coefficient_mJ_per_K2_per_mol_of_atoms": 1.42, "density_g_per_cm3": 4.66, "volume_Å3_per_atom": 14.41, "magnetic_order": "ferromagnetic", "kind_of_order_is_decided_in_this_method": true, "net_moment_μB_per_formula_unit": 1.0, "dimensions_of_bonding": 3, "is_polar": false, "nearest_neighbours_Å": {"Nb–O": 1.99, "Ca–O": 2.28, "Sr–O": 2.49}, "neighbours": {"Sr": "9 O (5 at 2.49 to 2.60 and 4 at 3.03 to 3.28 Å) [3 more O at 3.40 to 3.42 Å]", "Ca": "6 O (4 at 2.28 and 2 at 2.32 Å) [CaO₆ octahedron, angles 86 to 94°]", "Nb": "6 O at 1.99 Å [NbO₆ octahedron]", "O1": "1 Nb at 1.99 Å, 1 Ca at 2.32 Å and 3 Sr (1 at 2.49 and 2 at 3.03 Å)", "O2": "1 Nb at 1.99 Å, 1 Ca at 2.28 Å and 3 Sr (1 at 2.56, 1 at 2.60 and 1 at 3.28 Å)"}, "shortest_distances_of_other_pairs_Å": {"Sr–Nb": 3.5, "Sr–Ca": 3.53}, "lowest_mixture_of_other_formulas": [{"formula": "Sr3CaNb2O9", "space_group": "P2_1/c", "share_of_atoms": 0.75, "formation_energy_eV_per_atom": -3.239, "structure_is_by_analogy": true}, {"formula": "SrO2", "space_group": "C2/c", "share_of_atoms": 0.15, "formation_energy_eV_per_atom": -2.097, "structure_is_from": "OQMD"}, {"formula": "CaO", "space_group": "Fm-3m", "share_of_atoms": 0.1, "formation_energy_eV_per_atom": -3.219, "structure_is_from": "the Materials Project"}], "energy_above_that_mixture_meV_per_atom": 109}, "structure": {"cell": {"a": 10.099, "b": 5.891, "c": 5.895, "beta": 124.73}, "sites": [["Sr", "4i", 0.2471, 0, 0.7287], ["Ca", "2a", 0, 0, 0], ["Nb", "2d", 0, 0.5, 0.5], ["O", "4i", 0.2719, 0, 0.1738], ["O", "8j", 0.0555, 0.2646, 0.3262]], "relaxed_in": "r²SCAN", "before_relaxation": {"source": "a calculated one from the Alexandria database", "space_group": "C2/m", "cell": {"a": 10.206, "b": 5.951, "c": 5.954, "beta": 124.46}, "sites": [["Sr", "4i", 0.2467, 0, 0.7266], ["Ca", "2a", 0, 0, 0], ["Nb", "2d", 0, 0.5, 0.5], ["O", "4i", 0.272, 0, 0.1705], ["O", "8j", 0.0578, 0.2635, 0.3277]]}}, "notes_on_the_results": {"notes": ["The SrO₂ in the mixture lies 9 meV per atom below a measured form, which is in space group I4/mmm (COD 1010114).", "Another structure of this formula, one from the Materials Project in space group P4/mnc, lies 9 meV per atom above the crystal.", "The crystal's carriers and moments are those of holes in its anions' p bands. A functional without exact exchange spreads such holes too far, and so can a hybrid on the same symmetric structure. A real crystal would probably trap them, on single anions or in bonds between two, and not be a magnetic metal."]}, "run_times": {"relaxation_and_ground_state": ["The learned potential PET-MAD, first guess at the structure, which DFT may not use (10 atoms): 16 s on 4 vCPUs (AMD EPYC).", "r²SCAN single point, 5 runs (10 atoms): from 10 s (5×5×5 k-mesh, light settings) to 24 s (5×5×5 k-mesh, spin-polarised, light settings) on 4 vCPUs (AMD EPYC), summing to 78 s.", "r²SCAN single point, 12 runs (spin-polarised): from 10 s (20 atoms, 64 k-points, light settings) to 27 s (20 atoms, 288 k-points) on 16 vCPUs (AMD EPYC), summing to 3.0 min.", "r²SCAN relaxation, 2 runs (spin-polarised, 5 steps): 15 s (10 atoms, 294 k-points) and 31 s (20 atoms, 288 k-points) on 16 vCPUs (AMD EPYC).", "r²SCAN single point with band energies, 2 runs (10 atoms, 576 k-points, spin-polarised): 17 s (bands at 23 k-points) and 31 s (bands at 400 k-points) on 16 vCPUs (AMD EPYC).", "Together these used 80 vCPU-minutes."]}}